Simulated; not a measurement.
{"formula": "Sr2InIrO6", "space_group": "P2_1/c", "property": "surface energy and band edges", "of": {"face": "(0 1 0)", "termination": "O, with O at 0.43 Å beneath it as cut"}, "method": {"name": "r²SCAN on a slab, with HSE06 for the band edges that are marked so", "program": "dft", "known_error": "Magnets with a gap are untested, and on ten faces of other crystals ionisation energies were on average 0.8 eV too low in r²SCAN and 0.4 eV off in HSE06, and up to 1.7 and 1.1 too low."}, "notes": ["The slab was started in the crystal's magnetic order, and no other was tried at the face.", "The moments are sizes, for each element's outermost atoms, however deep those lie. Each is within a sphere whose radius is about 0.4 of its atom's shortest bond, so a change in that bond at the face changes the value by that alone.", "The cut isn't flat, but goes round some atoms.", "The slab's atoms weren't shaken in DFT, so any distortion that orders the orbitals at the face may have been missed. In our tests with a U on six faces whose ions have a choice of orbitals, shaking lowered two surface energies, by 12 and 23%.", "The slab is bare and stoichiometric. A learned potential (PET-OMat) chose its cut and starting positions, from which r²SCAN relaxed it, with its middle held. A reconstruction may have been missed.", "The values leave out spin–orbit coupling.", "The remaining notes are on the crystal's structure and ground state.", "The magnetic orders were compared without spin–orbit coupling, which is strong on Ir, and can change which is lowest.", "r²SCAN can choose the wrong magnetic order, or give one to a crystal that really has none."], "caution": "Some of these results are doubtful; see the notes after them.", "values": {"surface_energy_J_per_m2": 1.35, "ionisation_energy_eV": 5.04, "electron_affinity_eV": 4.78, "ionisation_energy_hse06_eV": 5.85, "electron_affinity_hse06_eV": 4.39, "gap_at_face_eV": 0.25, "tensile_surface_stress_averaged_over_directions_N_per_m": 0.1, "outer_atoms_move_out_from_slab_middle_A": {"O": -0.24}, "moment_within_spheres_of_topmost_atoms_μB": {"Ir": 0.87}, "their_moment_within_spheres_in_the_crystal_μB": {"Ir": 0.83}}, "structure": {"cell": {"a": 5.687, "b": 5.718, "c": 9.832, "beta": 124.75}, "sites": [["Sr", "4e", 0.2568, 0.033, 0.751], ["In", "2a", 0, 0, 0], ["Ir", "2d", 0.5, 0, 0.5], ["O", "4e", 0.1863, 0.0202, 0.2589], ["O", "4e", 0.2673, 0.702, 0.0343], ["O", "4e", 0.3369, 0.2233, 0.0429]], "relaxed_in": "r²SCAN", "starting_structure": "a calculated one from the Alexandria database", "slab": {"atoms": 120, "thickness_A": 17.2, "surface_cell": {"a": 8.08, "b": 11.37, "gamma": 90.6}}}, "ground_state": {"method": "r²SCAN", "program": "dft", "energy_above_hull_meV_per_atom": 4, "magnetic_order": "antiferromagnetic"}, "notes_on_the_results": {"notes": ["The surface stress isn't converged with thickness: a thinner slab gives -0.4 N/m.", "The cut breaks 17.4 Sr–O (2.50 to 2.85 Å) and 8.7 In–O (2.13 to 2.18 Å) bonds per nm², besides 4.4 Sr–O (3.19 to 3.20 Å) contacts, for the two new faces together.", "Another cut of this face gives 1.37 J/m².", "The remaining notes are on the crystal's structure and ground state.", "The ground state's band edges weren't searched for again with spin–orbit coupling, so its gap with that may be too wide.", "Without a U, the gap in r²SCAN of a compound with moments on an open d shell can be several times too narrow.", "By the formula's charges, its Ir has four 5d electrons, and in an octahedron spin–orbit coupling usually leaves such an ion with no moment (J = 0). So the real crystal may well have no moments on Ir, and no order of them. In our tests K₂OsBr₆ and Ba₂YIrO₆ kept their moments even with the coupling, though both are really non-magnetic (Warzanowski et al., doi:10.1103/PhysRevB.108.125120, 2023; and Hammerath et al., arXiv:1707.06027, 2017)."]}, "run_times": {"this_property": ["The learned potential PET-OMat, first guess at the structure, which DFT may not use (40 atoms): 11 s on 4 vCPUs (AMD EPYC).", "The learned potential PET-OMat, screening and relaxations of candidate slabs, 4 runs: from 2.9 min (at most 96 atoms, 1 face) to 17 min (at most 200 atoms, 8 faces) on 16 vCPUs (AMD EPYC), summing to 30 min.", "r²SCAN single point, 19 runs (spin-polarised): from 28 s (40 atoms, 72 k-points) to 19 min (200 atoms, 9 k-points, cell with vacuum) on 16 vCPUs, summing to 87 min.", "r²SCAN single point, 3 runs (200 atoms, 25 k-points, spin-polarised, cell with vacuum): 23 to 34 min each on 32 vCPUs (Intel Xeon), summing to 83 min.", "r²SCAN relaxation in a fixed cell, 10 runs (spin-polarised, cell with vacuum): from 3.5 min (120 atoms, 4 k-points, 7 steps) to 11 min (120 atoms, 16 k-points, 5 steps) on 16 vCPUs, summing to 66 min.", "r²SCAN relaxation in a fixed cell, 2 runs (200 atoms, 16 k-points, spin-polarised, cell with vacuum, 7 steps): 17 to 41 min each on 32 vCPUs.", "r²SCAN single point with band energies, 2 runs (200 atoms, 25 k-points, bands at 14 k-points, spin-polarised, cell with vacuum): 23 to 24 min each on 32 vCPUs (AMD EPYC).", "r²SCAN single point with band energies, 5 runs (spin-polarised): from 15 s (40 atoms, 16 k-points, bands at 1 k-point) to 12 min (120 atoms, 16 k-points, bands at 20 k-points, cell with vacuum) on 16 vCPUs, summing to 33 min.", "HSE06 single point with band energies (40 atoms, 16 k-points, bands at 1 k-point, spin-polarised): 73 s on 32 vCPUs (AMD EPYC).", "HSE06 single point (120 atoms, 4 k-points, spin-polarised, cell with vacuum): 21 min on 32 vCPUs (Intel Xeon).", "HSE06 single point, 4 runs (4 k-points, spin-polarised, cell with vacuum): from 5.7 min (80 atoms) to 16 min (120 atoms) on 16 vCPUs, summing to 37 min.", "Together these used 179 vCPU-hours.", "These runs were for 5 cuts of its faces together."]}}